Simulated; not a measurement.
{"formula": "Cu3NiSe4", "space_group": "P-43m", "property": "electric field gradients and quadrupole couplings", "method": {"name": "r²SCAN", "program": "dft", "known_error": "In our tests on 74 crystals, none a known magnet or with a U, 83 quadrupole couplings lay typically 10% from the measured ones, but small ones can be far off, and in four salts with nearly degenerate d orbitals Fe's Mössbauer splittings were mostly 1.6 to 3 times too large."}, "notes": ["The gradients are for atoms at rest. Vzz is the tensor's principal value of largest size. A coupling is the size of eQVzz/h, for the isotope's tabulated quadrupole moment Q (Stone, IAEA, INDC(NDS)-0833, 2021).", "The remaining notes are on the crystal's structure and ground state.", "Without a U, r²SCAN can turn an insulating sulfide or selenide with moments into a metal, as r²SCAN did GaV₄S₈ in our tests, though most such metals had no gap in HSE06 either.", "r²SCAN can give a metal moments that are too large, or that the real one lacks, and can choose the wrong order."], "caution": "Some of these results are doubtful; see the notes after them.", "structure": {"cell": {"a": 5.42}, "sites": [["Cu", "3c", 0, 0.5, 0.5], ["Ni", "1a", 0, 0, 0], ["Se", "4e", 0.2444, 0.2444, 0.2444]], "relaxed_in": "r²SCAN", "starting_structure": "a calculated one from the Alexandria database"}, "values": {"sites": {"Cu": {"Vzz_1e21_V_per_m2": 0.82, "asymmetry": 0.0, "Vzz_axis": "along ⟨100⟩", "isotope": "63Cu", "quadrupole_coupling_size_MHz": 4.36, "highest_NQR_line_MHz": 2.18}, "Ni": {"Vzz_1e21_V_per_m2": null}, "Se": {"Vzz_1e21_V_per_m2": 3.11, "asymmetry": 0.39}}}, "ground_state": {"method": "r²SCAN", "program": "dft", "energy_above_hull_meV_per_atom": 47, "magnetic_order": "antiferromagnetic"}, "notes_on_the_results": {"notes": ["In 10²¹ V/m², Vzz comes out as +0.49 (asymmetry 0.00) at Ni. That isn't given as a value, since it changes much with the k-points.", "At Cu, a coarser mesh of k-points changes the gradient by 9%.", "Among the atoms of Cu, Vzz lies along 3 different directions.", "By Löwdin's projections, Cu's d orbitals hold 9.65 electrons, and dxy + dx²−y² − (dxz + dyz)/2 − dz² is 0.00, with z along the axis of Vzz. These counts move charge from anions to cations, so they compare only between sites with like neighbours, and to about 0.03 electron. A positive imbalance makes Vzz more positive, but uneven p orbitals, which aren't counted, often outweigh it.", "At Se, a coarser mesh of k-points may change the gradient by up to a quarter, or by 0.04 × 10²¹ V/m² where it is small.", "The gradients are those of the magnetic state, whose order, uneven filling of the orbitals or slight distortion can give a site a gradient or an asymmetry that the structure's symmetry forbids. Where it makes a site's atoms differ, the largest is given. Vzz runs from +0.56 to +0.82 at Cu. An NQR line leaves out the hyperfine field of that order, which would split it.", "The remaining notes are on the crystal's structure and ground state.", "In its magnetic order, a distortion strains the crystal by up to 1.1%, which is averaged out in the structure that is given."]}, "run_times": {"this_property": ["r²SCAN single point with electric field gradients, 2 runs (16 atoms, spin-polarised): 59 s (300 k-points) and 94 s (588 k-points) on 16 vCPUs (AMD EPYC).", "r²SCAN single point (16 atoms, 432 k-points, spin-polarised): 1.8 min on 16 vCPUs (AMD EPYC).", "Together these used 70 vCPU-minutes."]}}